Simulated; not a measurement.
{"formula": "HfCrSb4", "space_group": "Cm", "property": "plasma frequency and Fermi velocity", "method": {"name": "r²SCAN", "program": "The DFT code and BoltzTraP2 26.3.1", "known_error": "In our tests on 28 metals, its plasma frequencies missed the measured ones by 13% in the median and were mostly too high, most of all in the magnets Fe and FeSn, at 1.7 and 2.6 times the measured."}, "notes": ["BoltzTraP2 interpolated the bands from 551 irreducible k-points. The sums over the Fermi surface are at 300 K, without spin–orbit coupling. The plasma frequency is Drude's, unscreened. All electrons are taken to have one mean free path λ, which isn't calculated. Correlations that make electrons heavier are left out.", "These are the figures of the magnetic order that is given, and can change much with that order.", "The remaining notes are on the crystal's structure and ground state.", "r²SCAN puts the magnetic metals Cr, Fe and Co too low in energy beside many of their compounds, so one that has been made can seem unstable, most of all where that element is among its competing phases.", "r²SCAN can give a metal moments that are too large, or that the real one lacks, and can choose the wrong order."], "values": {"plasma_frequency_eV": 2.48, "rms_fermi_velocity_1e5_m_per_s": 3.47, "resistivity_times_mean_free_path_1e-16_ohm_m2": 30.4, "lowest_plasma_frequency_eV": 1.76, "highest_plasma_frequency_eV": 2.85, "resistivity_times_mean_free_path_along_best_axis_1e-16_ohm_m2": 23.7, "resistivity_times_mean_free_path_along_worst_axis_1e-16_ohm_m2": 51.1}, "structure": {"cell": {"a": 10.182, "b": 3.858, "c": 8.365, "beta": 118.47}, "sites": [["Hf", "2a", 0, 0, 0], ["Cr", "2a", 0.2984, 0, 0.3794], ["Sb", "2a", 0.2927, 0, 0.7256], ["Sb", "2a", 0.557, 0, 0.2951], ["Sb", "2a", 0.7438, 0, 0.0741], ["Sb", "2a", 0.9758, 0, 0.6288]], "relaxed_in": "r²SCAN", "starting_structure": "a guess, made by putting other elements into another crystal's structure, and relaxing or resizing it with learned potentials"}, "ground_state": {"method": "r²SCAN", "program": "dft", "energy_above_hull_meV_per_atom": 125, "magnetic_order": "antiferromagnetic"}, "notes_on_the_results": {"notes": ["The plasma frequency is 2.85 eV along b, 2.68 at 12° from a and 1.76 at 12° from the normal to the ab plane, with a root mean square of 2.48. On their own k-mesh, these sums have 0.47 states per eV and atom at the Fermi level.", "The resistivity times λ is 23.7 × 10⁻¹⁶ Ω m² along b, 27.0 at 9° from a and 51.1 at 9° from the normal to the ab plane, with a harmonic mean of 30.4."]}, "run_times": {"this_property": ["r²SCAN single point with band energies, 5 runs (12 atoms, 400 k-points, spin-polarised): from 2.2 min (bands at 85 k-points) to 4.3 min (bands at 320 k-points) on 16 vCPUs (Intel Xeon), summing to 16 min.", "BoltzTraP2, band interpolation and Boltzmann transport, 3 runs (12 atoms, 14 bands): from 4 s (85 irreducible k-points) to 6 s (551 irreducible k-points) on 4 vCPUs (AMD EPYC), summing to 15 s.", "Together these used 4.3 vCPU-hours."]}}